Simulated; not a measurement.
{"formula": "CoPtS4", "space_group": "C2/m", "property": "one free layer's structure and bands, and the energy to peel it off the crystal", "method": {"name": "r²SCAN+rVV10", "program": "dft", "known_error": "Layers with moments or a Hubbard U are all but untested against measurement, and in our tests of r²SCAN+rVV10 on others its exfoliation energies lay within the wide scatter of measurements for three crystals and 35% under the one measurement for a fourth, and of gapless layers only graphene has been compared, whose work function it put 0.3 eV too low."}, "notes": ["Energies are for each Å² that the layer has in the crystal.", "The layer's values leave out spin–orbit coupling.", "r²SCAN can give a metal moments that the real one lacks, so the layer's may be false, and so may the bands that it has with them.", "The shortest contact between the crystal's layers is S–S.", "The layer was relaxed with about 14 Å of vacuum between its images, keeping its symmetry, and wasn't tested for distortions or unstable vibrations. Its cell is converged to about 0.3% by its stress, with any steps made between relaxations in fixed cells.", "The space group and the ground state are the bulk crystal's, as are the sizes of the errors in the later notes, though their warnings about the method hold for the layer too."], "caution": "Some of these results are doubtful; see the notes after them.", "values": {"exfoliation_energy_meV_per_Å2": 45.8, "exfoliation_energy_meV_per_atom": 157, "exfoliation_energy_from_a_better_stacking_meV_per_Å2": 46.7, "layer_band_gap_eV": 0.0, "layer_states_at_fermi_level_per_eV_per_atom": 0.78, "layer_gap_of_one_spin_eV": 1.58, "layer_work_function_eV": 6.34, "layer_magnetic_order": "ferromagnetic", "layer_net_moment_μB_per_formula_unit": 1.0, "layer_thickness_between_outermost_nuclei_Å": 2.54, "layer_strain_when_freed_percent": -2.1, "layer_spacing_in_the_crystal_Å": 4.76, "shortest_contact_between_layers_Å": 3.04}, "structure": {"free_layer": {"layer_group_in_its_standard_setting": "p2/m11", "cell": {"a": 3.377, "b": 5.858, "gamma": 90.0}, "columns": ["element", "x", "y", "height_Å", "moment_within_its_sphere_μB"], "atoms": [["Co", 0.0, 0.0, 0.0, 0.43], ["Pt", 0.5, 0.5, 0.0, 0.01], ["S", 0.0, 0.6823, -1.271, 0.09], ["S", 0.5, 0.1515, -1.22, 0.1], ["S", 0.5, 0.8485, 1.22, 0.1], ["S", 0.0, 0.3177, 1.271, 0.09]], "relaxed_in": "r²SCAN+rVV10"}, "bulk_crystal": {"cell": {"a": 11.236, "b": 3.449, "c": 5.981, "beta": 122.08}, "sites": [["Co", "2a", 0, 0, 0], ["Pt", "2d", 0, 0.5, 0.5], ["S", "4i", 0.1255, 0, 0.4429], ["S", "4i", 0.3786, 0, 0.0315]], "relaxed_in": "r²SCAN+rVV10", "starting_structure": "a calculated one from the Alexandria database"}}, "ground_state": {"method": "r²SCAN+rVV10", "program": "dft", "energy_above_hull_meV_per_atom": 73, "magnetic_order": "none"}, "notes_on_the_results": {"notes": ["By an estimate from runs of rigid layers, the crystal would gain 0.9 meV/Å² by sliding its layers to another stacking.", "The layer is a half-metal, whose Fermi level lies in the gap of one spin.", "Unlike the crystal, the free layer has moments, from a start with parallel spins, which alone was tried."]}, "run_times": {"this_property": ["r²SCAN+rVV10 single point, 11 runs (6 atoms): from 11 s (160 k-points, spin-polarised, cell with vacuum) to 24 s (2,240 k-points) on 16 vCPUs, summing to 3.3 min.", "r²SCAN+rVV10 single point (6 atoms, 160 k-points, cell with vacuum): 23 s on 4 vCPUs (Intel Xeon).", "r²SCAN+rVV10 relaxation in a fixed cell, 9 runs (6 atoms, 160 k-points, spin-polarised, cell with vacuum): from 13 s (4 steps) to 45 s (5 steps) on 16 vCPUs, summing to 3.8 min.", "r²SCAN+rVV10 single point with band energies, 2 runs (6 atoms, 160 k-points, spin-polarised, cell with vacuum): 13 s (bands at 47 k-points) and 17 s (bands at 211 k-points) on 16 vCPUs (AMD EPYC).", "Together these used 2.0 vCPU-hours."]}}